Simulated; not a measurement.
{"formula": "Ca3Fe3SbSi2O14", "space_group": "P321", "property": "relaxed structure and formation energy", "method": {"name": "r²SCAN+U (U = 2.5 eV on Fe)", "program": "dft", "known_error": "On oxides and halides with a U in our tests, it missed measured formation enthalpies by 0.03 eV per atom and volumes by 1% on average. Its competing phases and elements may have used any of our builds. Put on one zero, their energies agreed within 0.13 meV per atom in nine of ten, but about one magnetic run in fifty ended in another state."}, "notes": ["The values with spin–orbit coupling rest on a further run, with no atom moved and the spins started along c. All the others leave it out.", "The hull is built from a list of measured and predicted phases of these elements, in the same method. Most of those were relaxed by a learned potential and then loosely by DFT, which in a few left the potential's cell as it was.", "The energies of the metals with a U, and of O₂, F₂ and Cl₂, each have a shift that is fitted to measured formation enthalpies.", "A label such as O1 counts that element's sites, in the structure's order.", "Our list of phases has no other structure of this formula, so none was compared.", "In our tests on oxides, the gap in r²SCAN with a U missed measured ones by 0.5 eV on average, and was about as often too wide as too narrow.", "r²SCAN+U can choose the wrong magnetic order, or give one to a crystal that really has none."], "caution": "Some of these results are doubtful; see the notes after them.", "structure": {"cell": {"a": 8.125, "c": 5.078}, "sites": [["Ca", "3e", 0.4268, 0, 0], ["Fe", "3f", 0.7499, 0, 0.5], ["Sb", "1a", 0, 0, 0], ["Si", "2d", "1/3", "2/3", 0.4467], ["O", "2d", "1/3", "2/3", 0.762], ["O", "6g", 0.0784, 0.2227, 0.7673], ["O", "6g", 0.1548, 0.6766, 0.3099]], "relaxed_in": "r²SCAN+U (U = 2.5 eV on Fe)", "before_relaxation": {"source": "a calculated one from the Materials Cloud three-dimensional crystals database, as copied in the data set Massive Atomic Diversity", "space_group": "P321", "cell": {"a": 8.111, "c": 5.065}, "sites": [["Ca", "3e", 0.4278, 0, 0], ["Fe", "3f", 0.7495, 0, 0.5], ["Sb", "1a", 0, 0, 0], ["Si", "2d", "1/3", "2/3", 0.4492], ["O", "2d", "1/3", "2/3", 0.767], ["O", "6g", 0.0806, 0.2261, 0.767], ["O", "6g", 0.1534, 0.6756, 0.3085]]}}, "values": {"formation_energy_eV_per_atom": -2.574, "energy_above_hull_meV_per_atom": 42, "band_gap_eV": 3.02, "gap_is_direct": false, "least_direct_gap_eV": 3.22, "density_g_per_cm3": 3.94, "volume_Å3_per_atom": 12.62, "magnetic_order": "ferrimagnetic", "kind_of_order_is_decided_in_this_method": false, "net_moment_μB_per_formula_unit": 5.0, "formation_energy_with_spin_orbit_eV_per_atom": -2.572, "band_gap_with_spin_orbit_eV": 3.01, "dimensions_of_bonding": 3, "is_polar": false, "nearest_neighbours_Å": {"Si–O": 1.6, "Fe–O": 1.88, "Sb–O": 1.98, "Ca–O": 2.37}, "neighbours": {"Ca": "8 O (4 at 2.37, 2 at 2.70 and 2 at 2.91 Å)", "Fe": "6 O (2 at 1.88, 2 at 1.90 and 2 at 2.72 Å) [FeO₄ tetrahedron, angles 100 to 129°]", "Sb": "6 O at 1.98 Å [SbO₆ octahedron, angles 82 to 104°]", "Si": "4 O (1 at 1.60 and 3 at 1.65 Å) [SiO₄ tetrahedron, angles 103 to 115°]", "O1": "1 Si at 1.60 Å and 3 Ca at 2.70 Å", "O2": "2 Fe at 1.88 and 2.72 Å, 1 Sb at 1.98 Å and 1 Ca at 2.37 Å", "O3": "1 Si at 1.65 Å, 1 Fe at 1.90 Å (Si–O–Fe 123°) and 2 Ca at 2.37 and 2.91 Å"}, "shortest_distances_of_other_pairs_Å": {"Fe–Si": 3.11, "Fe–Sb": 3.25, "Ca–Si": 3.32, "Ca–Sb": 3.47, "Fe–Fe": 3.52, "Ca–Fe": 3.65}, "lowest_mixture_of_other_formulas": [{"formula": "Ca3Fe2Si3O12", "space_group": "Ia-3d", "share_of_atoms": 0.58, "formation_energy_eV_per_atom": -2.969, "structure_is_from": "the Materials Project"}, {"formula": "Ca2Sb2O7", "space_group": "Imma", "share_of_atoms": 0.239, "formation_energy_eV_per_atom": -2.454, "structure_is_from": "the Materials Project"}, {"formula": "Fe2O3", "space_group": "R-3c", "share_of_atoms": 0.181, "formation_energy_eV_per_atom": -1.703, "structure_is_from": "the Materials Project"}], "energy_above_that_mixture_meV_per_atom": 42}, "notes_on_the_results": {"notes": ["A learned potential took the relaxation's first steps, and DFT finished it. Its relaxation looked for no distortion of lower symmetry, except any that an order of spins or orbitals brings. A separate calculation of its harmonic phonons, in the same method, gave an imaginary mode. That may mean that the crystal would distort at 0 K, but in a metal or a magnet it can also be only an error of that calculation. These values are for the structure as given.", "Through its 8 O, Ca shares edges with 4 Ca, 2 Fe, 1 Sb and 2 Si, and corners with 4 Fe and 2 Si. Through its 6 O, Fe shares edges with 2 Ca, 2 Fe and 2 Sb, and corners with 4 Ca and 2 Si. Through its 6 O, Sb shares edges with 3 Ca and 6 Fe. Through its 4 O, Si shares edges with 3 Ca, and corners with 3 Ca and 3 Fe.", "The formation energy is relative to fcc Ca, Fe's fitted energy, rhombohedral Sb, diamond Si and O₂'s fitted energy.", "The magnetic order is undecided, since most of the net moment is that of Fe spins, alone or in chains or layers, on which the other spins' couplings largely cancel, and no order was obtained that differs only in that these alternate.", "A non-collinear magnetic order, of which none was calculated, is likely to be lower.", "Occupations of the d shells' natural orbitals, out of 1 for each spin, with U = 2.5 eV on Fe: Fe, majority 1.00 × 2, 0.99 × 3 and minority 0.23, 0.20, 0.18, 0.11, 0.09.", "The band gap runs from the top of the valence bands at L in the majority spin to the bottom of the conduction bands at Γ in the other. The least direct gap within one spin lies at M."]}, "run_times": {"relaxation_and_ground_state": ["The learned potential PET-OMat, first guess at the structure, which DFT may not use (23 atoms): 9 s on 4 vCPUs (AMD EPYC).", "r²SCAN+U single point, 7 runs (23 atoms): from 14 s (36 k-points, light settings) to 26 s (36 k-points, spin-polarised, light settings) on 4 vCPUs (AMD EPYC), summing to 2.6 min.", "r²SCAN+U single point, 10 runs (spin-polarised): from 15 s (46 atoms, 18 k-points, light settings) to 60 s (46 atoms, 100 k-points) on 16 vCPUs (AMD EPYC), summing to 5.1 min.", "r²SCAN+U relaxation (23 atoms, 36 k-points, spin-polarised, 5 steps): 19 s on 16 vCPUs (AMD EPYC).", "r²SCAN+U single point with band energies, 3 runs (23 atoms, spin-polarised): from 16 s (36 k-points, bands at 17 k-points) to 69 s (200 k-points, bands at 52 k-points) on 16 vCPUs (AMD EPYC), summing to 2.6 min.", "r²SCAN+U+SOC single point with band energies (23 atoms, 36 k-points, bands at 17 k-points): 2.5 min on 16 vCPUs (AMD EPYC).", "Together these used 3.0 vCPU-hours."]}}